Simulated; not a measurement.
{"formula": "C8H6Cl2HgN4", "space_group": "P2/c", "property": "refractive index and optical absorption", "method": {"name": "r²SCAN+rVV10 by independent particles, moved to HSE06's gap, without excitons, local fields, phonons or spin–orbit coupling", "program": "dft", "known_error": "In our tests on 54 crystals with direct gaps over 1.2 eV, it missed the refractive index measured below the gap by 3% on average, while Abbe numbers were about a quarter too high, and absorption near the edge was often only half the measured."}, "notes": ["Local fields would lower the index and the absorption most for light polarised perpendicular to its layers. In our tests on four layered semiconductors, that index less the one within the layers was 0.2 to 0.6 too high, so a large birefringence may be half the real one, and a small one many times too small or of the wrong sign. If p, d or f levels of Hg form a band edge, spin–orbit coupling mixes them, which can brighten a weak or forbidden transition, though not one that parity forbids, and can shrink the spread between polarisations.", "The onsets share the error of HSE06's gap. In our tests on 150 semiconductors to which it gave 1 to 4 eV, HSE06 missed the measured gap by 0.3 eV on average, and was up to about 1 eV too narrow in ionic ones.", "Coordinates of k are in the reciprocal axes of the conventional cell.", "The remaining notes are on the crystal's structure and ground state.", "The gap in r²SCAN+rVV10 is typically 20 to 30% too narrow, by our tests."], "values": {"refractive_index_at_long_wavelengths": 1.89, "electronic_permittivity": 3.57, "refractive_index_at_589_nm": 1.94, "refractive_index_at_589_nm_by_polarisation": {"along b": 1.77, "at 42° from c": 1.95, "at 42° from a": 2.1}, "birefringence_at_long_wavelengths": 0.298, "birefringence_at_589_nm": 0.335, "abbe_number": 22, "onset_of_direct_absorption_at_1_per_μm_eV": 4.06, "onset_above_band_gap_eV": 0.34, "onset_of_direct_absorption_at_10_per_μm_eV": 4.29, "direct_absorption_at_589_nm_per_μm": 0, "efficiency_of_an_ideal_solar_cell_0.5_μm_thick_by_direct_absorption_percent": 0.0}, "structure": {"cell": {"a": 10.122, "b": 3.717, "c": 12.96, "beta": 90.19}, "sites": [["Hg", "2e", 0, 0.1091, 0.25], ["C", "4g", 0.241, 0.1007, 0.5801], ["C", "4g", 0.3197, 0.0244, 0.242], ["C", "4g", 0.4446, 0.0948, 0.7136], ["C", "4g", 0.4577, 0.2165, 0.6121], ["N", "4g", 0.2193, 0.0212, 0.1753], ["N", "4g", 0.357, 0.2194, 0.5455], ["H", "4g", 0.1576, 0.1058, 0.5275], ["H", "4g", 0.2993, 0.1266, 0.319], ["H", "4g", 0.4484, 0.3206, 0.9158], ["Cl", "4g", 0.0911, 0.4077, 0.8785]], "relaxed_in": "r²SCAN+rVV10", "starting_structure": "a measured one from the Crystallography Open Database"}, "ground_state": {"method": "r²SCAN+rVV10", "program": "dft", "energy_above_hull_meV_per_atom": 270, "magnetic_order": "none"}, "notes_on_the_results": {"notes": ["Every transition is moved up by 1.00 eV, which makes the least direct gap 3.92 eV, as in HSE06. The band gap in HSE06 is 3.73 eV, and without phonons nothing is absorbed between the two.", "The transition across r²SCAN+rVV10's least direct gap, at a point near k = (0.33, 0.5, −0.08), is forbidden or nearly so: its Kane energy 2|p|²/m is under 0.01 eV. The first transition at that point whose mean Kane energy is 1 eV or more lies 1.76 eV higher.", "Some polarisation reaches 1 per μm at 3.99 eV, and at 4.13 eV all of them do, a spread of 0.15 eV. The first polarisation lies at 29° from c and the last at 28° from a, 89° apart. In between, the strongest absorption falls back to 1.3 per μm, at 4.04 eV.", "Up to 11 eV, the mean ε₂, smoothed, has peaks of 1.1 at 4.4 eV, 3.9 at 5.7 eV, 7.0 at 7.2 eV and 2.1 at 8.5 eV.", "The remaining notes are on the crystal's structure and ground state.", "The crystal's relaxation began in space group P-1 with 42 atoms in the primitive cell, and ended within 0.03 Å of the higher symmetry of space group P2/c."]}, "run_times": {"this_property": ["HSE06 single point with band energies (42 atoms, 24 k-points, bands at 6 k-points): 35 s on 32 vCPUs (AMD EPYC).", "r²SCAN+rVV10 single point with independent-particle optics, 2 runs (42 atoms, 40 k-points): 35 s (1 k-point for the optics, 62 empty bands) and 11 min (112 empty bands) on 16 vCPUs (AMD EPYC).", "Together these used 3.5 vCPU-hours."]}}